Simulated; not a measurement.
{"material": "amorphous SiO₂/largely crystalline HfO₂ with an oxide layer of 75% Gd and 25% B", "family": "dipole layers between amorphous silica and largely crystalline hafnia", "design": {"dopant": "B", "codopant": "Gd", "share": 75}, "added_cations_1e14_per_cm2": {"B": 1.81, "Gd": 5.44}, "method": "Learned potentials made this structure. NEP89 quenched the two films, and PET-MAD relaxed them, and then, with every mass set to 25 u, melted the middle of the stack at 5000 K, held it at 3200 K for 4.5 ps, cooled it to 1400 K in 9 ps and then to 100 K, and relaxed it. r²SCAN in VASP at 420 eV (PAW, Γ point, dipole correction) then relaxed it for up to 12 steps, towards 0.12 eV/Å. Atoms tagged 0 stayed where the potentials put them, and those tagged 2 moved as one body. A threshold shift is the vacuum step of a blank, which is the same stack with a layer of HfO₂, less this stack's. The learned potential is poor for open 4f shells, so it melted Y in place of Gd, and only the DFT relaxation tells the two apart. There Gd is trivalent, with its 4f electrons held in the core, so their levels are left out of the gap. Our DFT code has no PAW file of Eu, Gd or Yb with 4f in the core, so VASP calculated these cells. The undoped ones are our DFT code's.", "check_against_measurements": "This method missed its check: for six elements, differences between mean shifts were 0.32 V off, where 0.25 was allowed and predicting no change gives 0.44. That supports a large change's direction, and not its size. The other quantities are unchecked. No measured shift was compared for B. Measured with Gd alone, in other stacks: about −0.35 V from a cap of unknown dose, though +0.11 V without the gate's silicon overlayer (Caraveo-Frescas et al., Applied Physics Letters, 2012).", "limits": "There is no silicon channel, gate metal or fixed charge, and the layer was put at the interface by hand. The potentials have no explicit long-range electrostatics. PET-MAD's energies favour large dipoles more than r²SCAN's do, so it probably exaggerates differences between layers. The slab's free faces can set its gap. The melt's height is fixed by an assumed volume for each oxide, which the added thickness mostly repeats.", "note": "This is one small glass. Its step scatters from glass to glass by 0.6 to 1.2 V, depending on the layer, so only the mean of many is a prediction. A state's shares are of its weight inside VASP's PAW spheres, and another division would give other shares.", "zero_of_the_shifts": "The blank only adds HfO₂ to HfO₂, which should shift nothing, yet its vacuum step lies 0.26 ± 0.05 V from that of the stack with no layer, for an unknown cause. So the zero of these shifts is unsure by about that much, and those from the blank were mostly more negative than the measured ones.", "threshold_shift_of_all_cells_V": {"mean": -0.361, "standard_error": 0.087, "cells": 128, "mean_from_the_stack_with_no_layer": -0.096}, "r2SCAN": {"vacuum_step_hafnia_less_silica_eV": -3.913, "slab_gap_eV": 2.78, "highest_filled_state_shares": {"Si": 0.0, "O": 0.99, "Hf": 0.0, "Gd": 0.01, "B": 0.0}, "lowest_empty_state_shares": {"Si": 0.0, "O": 0.15, "Hf": 0.85, "Gd": 0.0, "B": 0.0}, "threshold_shift_V": 1.609, "largest_force_left_eV_per_angstrom": 0.07, "dopants": {"B": {"effective_coordination_number": 2.97, "oxygen_bond_angstrom": 1.376, "share_of_its_oxygens_on_Si": 0.4, "share_of_its_oxygens_on_Hf": 0.2}, "Gd": {"effective_coordination_number": 5.18, "oxygen_bond_angstrom": 2.283, "share_of_its_oxygens_on_Si": 0.68, "share_of_its_oxygens_on_Hf": 0.39}}, "Si_O_Si_bridges": 38, "oxygens_on_one_Si": 20, "O_O_bonds": 0}, "structure_from_the_learned_potentials": {"cell_angstrom": [10.5, 10.5, 29.0], "elements": "Si O Si Si Si O O Si O O Si O O O O O Si O Si O O O O Si O Si Si O O O O Si O O O Si Si Si O O O Si Si Si Si O Si O O O O O O Si O O Si O O O O O O O O O Si O O Si O O Hf Hf O O O O Hf O Hf O O O O O O O Hf O O O O Hf Hf O O O Hf Hf O O Hf Hf O O O Hf O O O O O O O Hf Hf O Hf O O O O O O O O Hf O Hf O Hf Hf O O Hf O Hf O Hf O Hf Hf O O O O O Gd O O O O Gd O Gd Gd O B B Gd O Gd O", "tags": "00010100000110000111010101100011010000111011011010101100001101001110101121222121112211121121222212212221221122112221221111221112121121122122111111111111111111111111", "positions_angstrom": [[4.517, 4.554, 6.11], [3.075, 4.313, 6.804], [4.161, 9.939, 6.128], [6.348, 8.215, 11.942], [8.043, 7.101, 6.193], [4.354, 0.693, 10.106], [4.951, 3.144, 5.454], [3.866, 0.668, 8.608], [1.1, 3.578, 8.47], [8.564, 9.489, 8.559], [5.426, 1.963, 6.471], [0.582, 0.59, 12.114], [7.29, 4.389, 11.248], [9.339, 2.092, 8.199], [1.422, 2.11, 6.363], [8.844, 5.83, 5.597], [1.598, 0.598, 6.944], [7.05, 8.857, 13.225], [3.586, 5.271, 15.221], [7.24, 8.63, 10.623], [9.036, 8.365, 6.255], [4.575, 4.489, 11.386], [6.899, 2.22, 7.036], [8.968, 3.517, 16.045], [2.257, 0.732, 8.422], [5.95, 5.32, 11.067], [8.507, 9.574, 10.201], [7.51, 6.721, 7.691], [4.508, 1.939, 7.825], [8.569, 0.456, 6.302], [4.798, 8.848, 11.766], [0.58, 9.503, 11.814], [5.689, 4.797, 7.217], [10.315, 2.711, 15.551], [2.621, 10.382, 5.908], [6.006, 6.187, 7.99], [9.541, 4.578, 6.312], [8.461, 1.982, 6.817], [3.175, 9.908, 13.311], [5.821, 5.914, 9.558], [9.968, 9.087, 10.686], [9.264, 9.726, 7.092], [3.45, 4.029, 12.5], [3.225, 8.575, 12.287], [1.624, 3.633, 6.917], [8.699, 0.552, 13.856], [8.213, 1.27, 12.463], [5.227, 0.574, 5.656], [6.153, 6.609, 12.028], [0.638, 4.596, 6.053], [6.653, 1.567, 12.841], [5.017, 7.252, 7.269], [8.272, 0.511, 11.009], [3.311, 0.045, 14.818], [9.304, 4.631, 7.946], [4.519, 5.859, 5.119], [5.155, 7.275, 5.642], [0.322, 10.137, 7.136], [8.568, 4.628, 14.959], [2.1, 5.827, 15.165], [6.736, 7.377, 5.258], [2.899, 7.158, 12.851], [4.384, 8.617, 5.221], [4.37, 9.854, 7.767], [9.624, 5.326, 12.418], [9.728, 3.685, 10.357], [8.87, 4.173, 11.66], [8.979, 3.137, 5.795], [2.059, 9.04, 11.236], [10.008, 3.449, 8.831], [1.865, 4.424, 12.483], [9.029, 2.719, 12.508], [3.7, 2.874, 22.36], [1.784, 6.576, 19.748], [8.943, 1.463, 21.875], [3.702, 1.502, 23.835], [1.953, 3.992, 22.058], [3.64, 2.506, 20.139], [0.201, 2.877, 22.356], [7.308, 2.612, 20.025], [5.466, 1.1, 19.62], [10.416, 5.432, 19.702], [5.448, 1.463, 21.874], [3.698, 6.762, 23.806], [1.99, 1.08, 14.992], [1.715, 7.749, 18.14], [8.924, 8.094, 18.218], [1.955, 9.249, 22.046], [5.584, 6.61, 19.72], [7.428, 9.699, 16.144], [7.2, 4.322, 23.879], [1.881, 2.416, 18.053], [3.697, 4.32, 23.881], [0.203, 8.132, 22.327], [5.448, 5.47, 23.444], [8.949, 3.989, 22.064], [3.333, 9.449, 15.952], [3.706, 9.558, 23.865], [8.953, 0.207, 23.452], [0.251, 9.087, 18.342], [5.448, 3.99, 22.069], [0.202, 4.322, 23.873], [7.203, 8.129, 22.331], [3.675, 3.615, 18.23], [0.2, 6.762, 23.798], [5.446, 6.717, 21.852], [0.226, 2.686, 20.276], [8.877, 6.764, 19.767], [5.458, 9.246, 22.049], [1.952, 6.722, 21.848], [1.823, 10.446, 18.024], [7.429, 5.455, 19.416], [7.198, 1.504, 23.836], [0.204, 9.56, 23.865], [0.202, 1.503, 23.826], [9.012, 1.284, 19.788], [3.704, 8.129, 22.328], [7.198, 6.762, 23.807], [6.912, 3.884, 18.184], [3.681, 7.442, 20.058], [5.625, 7.714, 18.056], [6.402, 5.031, 16.727], [8.944, 6.718, 21.849], [7.207, 9.559, 23.87], [5.407, 2.453, 18.126], [9.171, 4.322, 17.501], [0.195, 7.892, 20.214], [1.952, 5.47, 23.437], [5.03, 4.838, 19.062], [7.198, 2.876, 22.362], [0.121, 0.007, 19.867], [7.059, 9.141, 17.967], [8.95, 5.47, 23.439], [7.227, 6.615, 15.227], [7.169, 7.907, 20.239], [5.455, 0.208, 23.453], [1.956, 1.466, 21.873], [0.325, 3.782, 18.613], [8.953, 9.247, 22.047], [1.956, 0.208, 23.451], [5.434, 10.352, 18.027], [2.057, 1.084, 19.771], [0.744, 1.141, 16.598], [3.7, 10.468, 19.875], [4.111, 4.474, 13.905], [7.478, 0.064, 19.428], [3.243, 2.396, 12.483], [3.646, 4.137, 16.406], [8.832, 8.879, 14.481], [0.177, 8.611, 13.137], [10.245, 9.949, 16.557], [9.544, 6.8, 14.892], [7.659, 2.611, 16.439], [3.677, 8.996, 17.957], [4.677, 0.896, 14.67], [6.763, 1.027, 15.101], [0.896, 6.346, 13.412], [9.828, 1.899, 18.056], [8.475, 6.004, 15.03], [6.118, 5.994, 15.808], [4.704, 0.836, 12.137], [4.836, 6.336, 15.51], [1.017, 2.334, 13.142], [2.141, 4.861, 18.798]]}, "structure_after_r2SCAN": {"cell_angstrom": [10.5, 10.5, 29.0], "elements": "Si O Si Si Si O O Si O O Si O O O O O Si O Si O O O O Si O Si Si O O O O Si O O O Si Si Si O O O Si Si Si Si O Si O O O O O O Si O O Si O O O O O O O O O Si O O Si O O Hf Hf O O O O Hf O Hf O O O O O O O Hf O O O O Hf Hf O O O Hf Hf O O Hf Hf O O O Hf O O O O O O O Hf Hf O Hf O O O O O O O O Hf O Hf O Hf Hf O O Hf O Hf O Hf O Hf Hf O O O O O Gd O O O O Gd O Gd Gd O B B Gd O Gd O", "tags": "00010100000110000111010101100011010000111011011010101100001101001110101121222121112211121121222212212221221122112221221111221112121121122122111111111111111111111111", "positions_angstrom": [[4.517, 4.554, 6.11], [3.075, 4.313, 6.804], [4.161, 9.939, 6.128], [6.389, 8.053, 11.91], [8.043, 7.101, 6.193], [4.373, 0.658, 10.099], [4.951, 3.144, 5.454], [3.866, 0.668, 8.608], [1.1, 3.578, 8.47], [8.564, 9.489, 8.559], [5.426, 1.963, 6.471], [0.7, 0.358, 12.034], [7.344, 4.245, 11.248], [9.339, 2.092, 8.199], [1.422, 2.11, 6.363], [8.844, 5.83, 5.597], [1.598, 0.598, 6.944], [6.997, 8.758, 13.227], [3.748, 4.994, 15.191], [7.328, 8.462, 10.634], [9.036, 8.365, 6.255], [4.656, 4.327, 11.333], [6.899, 2.22, 7.036], [9.123, 3.182, 16.006], [2.257, 0.732, 8.422], [6.017, 5.192, 11.037], [8.552, 9.442, 10.178], [7.51, 6.721, 7.691], [4.508, 1.939, 7.825], [8.569, 0.456, 6.302], [4.855, 8.648, 11.616], [0.663, 9.276, 11.711], [5.689, 4.797, 7.217], [10.472, 2.377, 15.54], [2.621, 10.382, 5.908], [6.006, 6.187, 7.99], [9.541, 4.578, 6.312], [8.461, 1.982, 6.817], [3.245, 9.664, 13.184], [5.867, 5.863, 9.568], [10.012, 8.915, 10.618], [9.264, 9.726, 7.092], [3.56, 3.83, 12.448], [3.302, 8.345, 12.145], [1.624, 3.633, 6.917], [8.841, 0.325, 13.838], [8.306, 1.097, 12.488], [5.227, 0.574, 5.656], [6.23, 6.448, 12.053], [0.638, 4.596, 6.053], [6.76, 1.389, 12.917], [5.017, 7.252, 7.269], [8.317, 0.348, 11.037], [3.364, -0.286, 14.713], [9.304, 4.631, 7.946], [4.519, 5.859, 5.119], [5.155, 7.275, 5.642], [0.322, 10.137, 7.136], [8.764, 4.34, 14.968], [2.273, 5.574, 15.171], [6.736, 7.377, 5.258], [3.035, 6.935, 12.76], [4.384, 8.617, 5.221], [4.37, 9.854, 7.767], [9.647, 5.168, 12.491], [9.78, 3.624, 10.376], [8.914, 4.03, 11.684], [8.979, 3.137, 5.795], [2.116, 8.778, 11.112], [10.008, 3.449, 8.831], [1.971, 4.22, 12.462], [9.111, 2.546, 12.492], [3.854, 2.355, 22.227], [1.936, 6.117, 19.621], [9.097, 0.944, 21.742], [3.856, 0.983, 23.701], [2.107, 3.473, 21.925], [3.787, 2.027, 20.023], [0.355, 2.359, 22.222], [7.446, 2.137, 19.927], [5.6, 0.638, 19.478], [10.59, 4.964, 19.624], [5.603, 0.945, 21.741], [3.852, 6.243, 23.672], [2.049, 0.735, 14.916], [1.847, 7.282, 18.027], [9.068, 7.631, 18.133], [2.109, 8.73, 21.913], [5.739, 6.137, 19.599], [7.61, 9.334, 16.13], [7.355, 3.804, 23.746], [2.034, 1.963, 17.939], [3.851, 3.801, 23.747], [0.358, 7.613, 22.193], [5.603, 4.951, 23.311], [9.103, 3.47, 21.93], [3.362, 9.056, 15.788], [3.86, 9.039, 23.731], [9.107, -0.311, 23.319], [0.388, 8.621, 18.203], [5.602, 3.471, 21.935], [0.357, 3.804, 23.74], [7.357, 7.61, 22.197], [3.816, 3.158, 18.107], [0.354, 6.243, 23.665], [5.6, 6.198, 21.719], [0.391, 2.196, 20.163], [9.04, 6.273, 19.64], [5.612, 8.728, 21.916], [2.107, 6.203, 21.715], [1.929, 10.002, 17.912], [7.564, 4.992, 19.345], [7.352, 0.985, 23.703], [0.359, 9.041, 23.731], [0.356, 0.984, 23.692], [9.153, 0.815, 19.666], [3.859, 7.611, 22.195], [7.352, 6.244, 23.674], [7.038, 3.452, 18.096], [3.832, 6.955, 19.959], [5.797, 7.258, 17.967], [6.579, 4.673, 16.688], [9.099, 6.2, 21.716], [7.361, 9.04, 23.736], [5.547, 1.998, 17.996], [9.335, 3.927, 17.49], [0.346, 7.416, 20.1], [2.106, 4.951, 23.304], [5.169, 4.365, 18.965], [7.352, 2.357, 22.228], [0.232, -0.469, 19.736], [7.222, 8.683, 17.891], [9.104, 4.951, 23.306], [7.4, 6.31, 15.232], [7.333, 7.418, 20.133], [5.61, -0.311, 23.32], [2.11, 0.947, 21.74], [0.493, 3.33, 18.53], [9.107, 8.728, 21.914], [2.11, -0.311, 23.317], [5.594, 9.898, 17.912], [2.196, 0.616, 19.637], [0.838, 0.719, 16.51], [3.837, 10.013, 19.727], [4.257, 4.258, 13.845], [7.62, -0.396, 19.335], [3.349, 2.198, 12.471], [3.812, 3.81, 16.338], [8.922, 8.579, 14.368], [0.28, 8.377, 13.041], [10.376, 9.511, 16.456], [9.725, 6.537, 14.954], [7.806, 2.279, 16.383], [3.82, 8.52, 17.763], [4.72, 0.58, 14.674], [6.827, 0.661, 15.1], [1.041, 6.127, 13.393], [9.96, 1.468, 17.966], [8.668, 5.717, 15.047], [6.292, 5.67, 15.799], [4.831, 0.628, 12.102], [5.004, 6.035, 15.532], [1.104, 2.112, 13.076], [2.303, 4.388, 18.727]]}, "run_times": ["melt and quench of 2 cells with the learned potential PET-MAD, 64 runs (164 atoms): 2,567 to 9,556 s each on 4 vCPUs (AMD EPYC, Intel Xeon).", "r²SCAN relaxation in VASP, 128 runs (164 atoms): 756 to 5,720 s each on 16 vCPUs (AMD EPYC, Intel Xeon).", "HSE06 single point in VASP, 4 runs (164 atoms): 1,456 to 2,248 s each on 16 vCPUs (AMD EPYC, Intel Xeon)."]}